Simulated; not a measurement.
{"formula": "Sc3Cu2Ag3", "space_group": "P-62m", "property": "plasma frequency and Fermi velocity", "method": {"name": "r²SCAN", "program": "The DFT code and BoltzTraP2 26.3.1", "known_error": "In our tests on 28 metals, its plasma frequencies missed the measured ones by 13% in the median and were mostly too high, most of all in the magnets Fe and FeSn, at 1.7 and 2.6 times the measured."}, "notes": ["BoltzTraP2 interpolated the bands from 294 irreducible k-points. The sums over the Fermi surface are at 300 K, without spin–orbit coupling. The plasma frequency is Drude's, unscreened. All electrons are taken to have one mean free path λ, which isn't calculated. Correlations that make electrons heavier are left out."], "values": {"plasma_frequency_eV": 3.11, "rms_fermi_velocity_1e5_m_per_s": 3.5, "resistivity_times_mean_free_path_1e-16_ohm_m2": 19.3, "lowest_plasma_frequency_eV": 2.77, "highest_plasma_frequency_eV": 3.69, "resistivity_times_mean_free_path_along_best_axis_1e-16_ohm_m2": 14.9, "resistivity_times_mean_free_path_along_worst_axis_1e-16_ohm_m2": 22.8}, "structure": {"cell": {"a": 7.05, "c": 3.341}, "sites": [["Sc", "3f", 0.4125, 0, 0], ["Cu", "2d", "1/3", "2/3", 0.5], ["Ag", "3g", 0.7652, 0, 0.5]], "relaxed_in": "r²SCAN", "starting_structure": "a calculated one from the Alexandria database"}, "ground_state": {"method": "r²SCAN", "program": "dft", "energy_above_hull_meV_per_atom": 48, "magnetic_order": "none"}, "notes_on_the_results": {"notes": ["The plasma frequency is 2.77 eV in the ab plane and 3.69 along c, with a root mean square of 3.11. On their own k-mesh, these sums have 0.54 states per eV and atom at the Fermi level.", "The resistivity times λ is 22.8 × 10⁻¹⁶ Ω m² in the ab plane and 14.9 along c, with a harmonic mean of 19.3."]}, "run_times": {"this_property": ["r²SCAN single point with band energies, 2 runs (8 atoms, 432 k-points): 38 s (bands at 64 k-points) and 57 s (bands at 154 k-points) on 4 vCPUs (Intel Xeon).", "r²SCAN single point with band energies, 3 runs (8 atoms, 432 k-points): from 11 s to 37 s (both of those: bands at 320 k-points) on 16 vCPUs, summing to 67 s.", "BoltzTraP2, band interpolation and Boltzmann transport, 3 runs (8 atoms, 7 bands): from 5 s (64 irreducible k-points) to 6 s (294 irreducible k-points) on 4 vCPUs (Intel Xeon), summing to 16 s.", "Together these used 25 vCPU-minutes."]}}